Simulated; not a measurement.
{"formula": "Zr2Au3Al5", "space_group": "Cmc2_1", "property": "orbital make-up of the electronic states", "method": {"name": "r²SCAN, with Löwdin's projections of the states", "program": "our DFT code", "known_error": "In our tests on 61 crystals, our DFT code and VASP agreed within 0.05 eV on a centre and 1 point on a share nine times in ten, but another choice of orbitals often changes a share by 10 to 60% of itself, and typically moves a centre by 0.1 eV, or by 0.3 for an early metal's d and 0.7 for a metal's p."}, "notes": ["Our DFT code projects the states on free atoms' orbitals, made orthogonal by Löwdin's method, and our own script averages over energy, so counts and shares are approximate.", "A shell's centre is the mean energy of the middle 80% of its filled states, over all its element's atoms, and its marks are the means around their 10% and 90% points. Its count includes its share of the bonds, so a formally empty shell has one too.", "Energies are from the Fermi level, and states are counted down to −12 eV, or −17 for Zr 4d and Al 3p. A shell may have gaps between its marks, so its centre is a mean and needn't be a level. Weight in a distant band can pull a mark far out, and the centre too.", "Densities of states are of both spins, and are converged to about 5%, except beside narrow peaks and in dips. Those at the Fermi level are averaged over about 0.1 eV, so beside a steep edge they take in its tail.", "The rest of the states lies in shells that aren't named, such as most elements' outer s, or in no orbital, as between the atoms. Most metals' empty p shells aren't projected on, so their neighbours' counts and shares take in part of that weight.", "These states are calculated without spin–orbit coupling, which would split Au 5d."], "values": {"filled_shells": {"Zr 4d": {"electrons_per_atom": 3.2, "centre_eV": -2.43, "lower_mark_eV": -6.8, "upper_mark_eV": -0.5}, "Au 5d": {"electrons_per_atom": 9.5, "centre_eV": -6.47, "lower_mark_eV": -7.5, "upper_mark_eV": -5.0}, "Al 3p": {"electrons_per_atom": 2.4, "centre_eV": -4.06, "lower_mark_eV": -8.2, "upper_mark_eV": -1.2}}, "states_at_the_fermi_level_per_eV_per_atom": 0.26, "mean_states_per_eV_per_atom_in_ranges_from_the_fermi_level": {"−1.5 to 0 eV": 0.34, "−0.3 to 0 eV": 0.21, "0 to 0.3 eV": 0.44, "0 to 1.5 eV": 0.51}, "shares_at_the_fermi_level_percent": {"Zr 4d": 64, "Al 3p": 18, "Au 5d": 8, "the rest": 10}, "states_at_the_fermi_level_per_eV_per_atom_of_its_element": {"Zr 4d": 0.84, "Au 5d": 0.066, "Al 3p": 0.095}}, "structure": {"cell": {"a": 4.242, "b": 24.465, "c": 6.789}, "sites": [["Zr", "4a", 0, 0.0178, 0], ["Zr", "4a", 0, 0.3252, 0.0091], ["Au", "4a", 0, 0.1073, 0.7441], ["Au", "4a", 0, 0.2762, 0.533], ["Au", "4a", 0, 0.4494, 0.7895], ["Al", "4a", 0, 0.1028, 0.3551], ["Al", "4a", 0, 0.2077, 0.8188], ["Al", "4a", 0, 0.2113, 0.2366], ["Al", "4a", 0, 0.3812, 0.4977], ["Al", "4a", 0, 0.449, 0.1747]], "relaxed_in": "r²SCAN", "starting_structure": "a calculated one from the Alexandria database"}, "ground_state": {"method": "r²SCAN", "program": "our DFT code", "energy_above_hull_meV_per_atom": 18, "magnetic_order": "none"}, "notes_on_the_results": {"notes": ["Within 1.5 eV of the Fermi level the density of states, per eV and atom and averaged over about 0.1 eV, is highest (0.67) at +0.65 eV. Within 1.5 eV of the Fermi level it is lowest (0.19) at −0.10 eV."]}, "run_times": {"this_property": ["Our DFT code, r²SCAN single point with density of states (20 atoms, 486 k-points, 2,560-point k-mesh for the density of states): 6.7 min on 16 vCPUs (Intel Xeon)."]}}